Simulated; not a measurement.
{"material": "amorphous Hf₆₉Sr₂₀Zr₁₁ oxynitride with 17% N", "family": "amorphous high-κ oxides", "design": {"base": "Hf", "second": "Zr", "second_percent": 11, "third": "Sr", "third_percent": 20, "fourth": null, "fourth_percent": 0, "nitrogen": 17}, "nominal_atomic_percent": {"Hf": 25.95, "N": 10.61, "O": 51.79, "Sr": 7.52, "Zr": 4.14}, "method": "One cell of this glass, which learned potentials quenched from the melt and DFT then relaxed. One cell's values scatter about the glass's. Springs kept the hot anions from pairing. So fast a quench leaves more disorder than a real glass has, and the composition may really crystallise or unmix. VASP then calculated the cells in r²SCAN+rVV10 at one k-point, without spin. A cell counts as relaxed if no force is over 0.15 eV/Å. A learned potential proposes how the ions follow a strain or a field, and directions in which it slides are pinned. That can leave one cell's modulus a fifth too high. The moduli are Voigt's averages, an upper bound. Neighbours are counted within 1.32 times the cation's usual distance to its three nearest anions, and their means are over the cations. The mean bond length averages each kind of bond's median. The formation energy is from the elements' crystals and molecules, whose runs had their own cutoff and k-meshes, with no correction. The electrons' responses are plain r²SCAN's. The spectrum is of independent electrons on a finer mesh, with the empty bands raised by HSE06's shift. Tauc's line is fitted where α is 30,000 to 200,000 per cm, and no gap is given where it ends well below the cells' lowest transitions. The index is at 633 nm, from ε∞ in a finite field, with that spectrum's dispersion.", "check_against_measurements": {"summary": "Against measurements on dense films and bulk glasses of oxides and oxynitrides, this method's mean error, and its root-mean-square error in a change, were: density 1% low and 5% (45 cases); Young's modulus 18% low and 21% (29 cases); index 1% high and 3% (34 cases); dielectric constant κ 3% low and 37% (76 cases); Tauc gap 13% low and 23% (31 cases, and 1 with no value). Over amorphous materials of all sorts, they were 1% high and 2% for 50 bond lengths, and 1% high and 13% for 53 coordination numbers. No formation energy or thermal conductivity was compared.", "properties": {"density": {"bar": "met", "least_change_taken_as_resolved": "12%"}, "Young's modulus": {"bar": "missed, with an error in a change of 21% (23% among films), against a bar of 11% and 64% for predicting no change", "least_change_taken_as_resolved": "26%"}, "refractive index": {"bar": "missed, with an error in a change of 4.1% among films, against a bar of 3.5% and 19% for predicting no change", "least_change_taken_as_resolved": "7%"}, "dielectric constant κ": {"bar": "missed, with an error in a change of 37% (45% among films), against a bar of 15% and 90% for predicting no change", "least_change_taken_as_resolved": "57%"}, "Tauc gap": {"bar": "missed, with an error in a change of 23%, against a bar of 9% and 39% for predicting no change", "least_change_taken_as_resolved": "26%"}, "mean bond length": {"bar": "missed, with an error in a change of 2.7% among films, against a bar of 2% and 22% for predicting no change", "least_change_taken_as_resolved": "4%"}, "mean coordination number": {"bar": "missed, with an error in a change of 13% (15% among films), against a bar of 10% and 69% for predicting no change", "least_change_taken_as_resolved": "17%"}}}, "atoms_in_the_cell": {"Hf": 27, "N": 12, "O": 52, "Sr": 8, "Zr": 4}, "density_g_per_cm3": 8.235, "youngs_modulus_gpa": 132.854, "mean_coordination": 6.205, "mean_bond_length_angstrom": 2.225, "formation_energy_ev_per_atom": -3.269, "static_dielectric_constant": 21.269, "refractive_index": 2.176, "tauc_gap_ev": 4.05, "bulk_modulus_gpa": 118.307, "shear_modulus_gpa": 50.598, "electronic_dielectric_constant": 4.533, "hse06_gap_between_levels_at_gamma_ev": 4.163, "failures": [], "structure_from_the_learned_potential": {"cubic_cell_side_angstrom": 11.176, "positions_angstrom": {"Hf": [[4.611, 3.659, 3.99], [3.708, 0.812, 5.193], [6.941, 4.572, 9.049], [7.778, 6.918, 4.249], [1.814, 4.373, 1.455], [4.049, 3.384, 7.402], [8.705, 2.065, 0.141], [8.124, 9.905, 2.236], [9.323, 1.662, 8.124], [7.748, 3.312, 5.651], [7.922, 7.049, 11.018], [2.296, 9.11, 0.727], [1.785, 6.784, 3.916], [6.237, 1.016, 2.988], [4.554, 6.089, 1.755], [10.228, 4.996, 3.721], [10.824, 10.752, 0.949], [6.551, 7.903, 8.289], [2.545, 0.828, 2.159], [9.1, 6.134, 7.23], [7.261, 4.226, 1.646], [8.224, 10.262, 9.72], [10.475, 5.022, 9.916], [4.896, 6.387, 6.119], [0.775, 9.78, 3.956], [10.628, 7.599, 1.729], [0.336, 10.833, 7.064]], "N": [[6.218, 10.441, 1.859], [0.276, 8.884, 0.156], [8.813, 10.941, 0.439], [8.12, 6.379, 9.007], [4.157, 1.77, 3.221], [9.84, 10.837, 8.485], [7.809, 4.111, 10.847], [7.723, 1.597, 6.781], [3.329, 5.275, 0.456], [6.566, 8.562, 10.294], [5.526, 3.024, 8.823], [1.513, 8.306, 2.53]], "O": [[1.236, 9.362, 8.199], [3.136, 5.128, 3.213], [2.209, 0.104, 6.452], [8.55, 8.069, 1.485], [6.429, 6.117, 0.914], [8.241, 5.395, 2.916], [0.424, 3.382, 3.111], [9.039, 3.171, 1.99], [3.285, 2.857, 5.463], [4.554, 1.194, 7.058], [8.114, 4.101, 7.527], [5.185, 0.107, 9.926], [8.329, 0.55, 3.357], [7.541, 8.88, 3.97], [9.59, 3.043, 4.736], [5.295, 4.15, 2.13], [2.637, 10.726, 3.931], [6.946, 10.006, 7.993], [3.371, 5.349, 7.064], [1.576, 11.136, 0.351], [3.421, 8.843, 10.272], [4.27, 8.055, 1.438], [10.624, 10.574, 5.335], [7.248, 7.187, 6.362], [0.561, 0.505, 2.8], [5.794, 6.498, 4.066], [9.881, 6.305, 0.207], [10.583, 1.636, 0.856], [6.603, 2.87, 4.008], [2.445, 3.076, 8.389], [9.907, 7.083, 3.642], [5.566, 6.011, 8.508], [11.15, 1.638, 7.31], [10.299, 9.627, 2.594], [0.683, 4.22, 10.994], [10.661, 4.975, 7.846], [3.457, 7.154, 4.977], [0.502, 5.822, 2.297], [9.929, 2.86, 9.689], [0.562, 5.529, 5.01], [2.478, 2.49, 1.017], [6.816, 2.091, 1.251], [1.122, 8.3, 5.172], [3.626, 10.536, 1.434], [5.559, 4.322, 5.851], [8.777, 5.351, 5.334], [9.117, 8.545, 9.97], [0.711, 6.614, 9.455], [4.771, 8.102, 7.285], [5.513, 11.155, 4.723], [10.188, 7.761, 7.411], [7.819, 1.245, 9.579]], "Sr": [[1.269, 6.851, 7.005], [8.089, 10.431, 5.774], [3.591, 10.073, 8.167], [4.8, 9.046, 3.637], [1.103, 2.012, 10.075], [4.726, 2.675, 0.037], [3.312, 6.387, 9.534], [0.955, 3.474, 6.286]], "Zr": [[5.22, 9.727, 0.152], [6.146, 1.142, 8.284], [10.189, 1.938, 3.05], [10.994, 8.414, 9.321]]}}, "structure_relaxed_by_dft": {"cubic_cell_side_angstrom": 11.156, "positions_angstrom": {"Hf": [[4.601, 3.676, 3.971], [3.704, 0.811, 5.169], [6.957, 4.515, 9.008], [7.767, 6.881, 4.221], [1.814, 4.372, 1.476], [4.049, 3.352, 7.382], [8.667, 2.063, 0.15], [8.096, 9.868, 2.244], [9.275, 1.808, 8.098], [7.702, 3.313, 5.625], [7.9, 6.998, 11.011], [2.294, 9.082, 0.724], [1.784, 6.784, 3.921], [6.233, 1.018, 2.988], [4.554, 6.093, 1.795], [10.21, 4.974, 3.732], [10.781, 10.73, 0.941], [6.575, 7.875, 8.262], [2.541, 0.823, 2.139], [9.118, 6.099, 7.199], [7.216, 4.193, 1.698], [8.23, 10.287, 9.682], [10.53, 5.065, 9.882], [4.908, 6.356, 6.127], [0.767, 9.775, 3.965], [10.586, 7.578, 1.739], [0.304, 10.87, 7.066]], "N": [[6.195, 10.418, 1.869], [0.249, 8.855, 0.171], [8.768, 10.947, 0.441], [8.134, 6.33, 8.974], [4.169, 1.77, 3.209], [9.851, 10.889, 8.526], [7.675, 4.094, 10.857], [7.684, 1.57, 6.724], [3.305, 5.315, 0.476], [6.522, 8.468, 10.269], [5.53, 2.993, 8.779], [1.479, 8.309, 2.539]], "O": [[1.214, 9.393, 8.186], [3.11, 5.113, 3.219], [2.171, 0.125, 6.406], [8.534, 8.046, 1.476], [6.423, 6.129, 0.996], [8.294, 5.389, 2.873], [0.427, 3.373, 3.124], [8.987, 3.123, 1.989], [3.294, 2.854, 5.439], [4.509, 1.174, 7.054], [8.234, 3.973, 7.551], [5.219, 0.068, 9.896], [8.311, 0.53, 3.365], [7.468, 8.839, 3.95], [9.557, 3.045, 4.714], [5.232, 4.117, 2.089], [2.647, 10.704, 3.905], [6.952, 9.982, 7.974], [3.369, 5.324, 7.028], [1.559, 11.104, 0.348], [3.417, 8.797, 10.251], [4.229, 8.055, 1.482], [10.581, 10.568, 5.334], [7.242, 7.162, 6.326], [0.563, 0.497, 2.794], [5.777, 6.373, 4.023], [9.871, 6.284, 0.202], [10.554, 1.636, 0.856], [6.615, 2.929, 3.924], [2.458, 3.069, 8.408], [9.864, 7.094, 3.684], [5.593, 5.963, 8.413], [11.092, 1.698, 7.285], [10.261, 9.616, 2.593], [0.716, 4.233, 10.982], [10.707, 4.987, 7.806], [3.473, 7.147, 4.97], [0.482, 5.819, 2.314], [9.899, 2.936, 9.709], [0.55, 5.537, 5.023], [2.48, 2.496, 1.02], [6.791, 2.059, 1.251], [1.127, 8.286, 5.171], [3.628, 10.534, 1.381], [5.595, 4.278, 5.868], [8.717, 5.309, 5.326], [9.058, 8.534, 9.934], [0.737, 6.644, 9.44], [4.772, 8.08, 7.285], [5.516, 11.139, 4.735], [10.156, 7.752, 7.401], [7.809, 1.282, 9.528]], "Sr": [[1.291, 6.863, 7.007], [8.076, 10.394, 5.742], [3.561, 10.052, 8.152], [4.8, 9.035, 3.664], [1.079, 2.02, 10.079], [4.733, 2.648, 0.009], [3.364, 6.377, 9.502], [0.997, 3.485, 6.259]], "Zr": [[5.224, 9.686, 0.151], [6.144, 1.096, 8.218], [10.164, 1.919, 3.052], [10.955, 8.442, 9.308]]}}, "run_times": ["melt and quench on the learned potential PET-MAD-S 1.6 (with VASP's single points, to correct its pressure), 6 runs (96 to 103 atoms): 7,170 to 8,631 s each on 4 vCPUs (AMD EPYC).", "r²SCAN+rVV10 relaxation in VASP, 6 runs (96 to 103 atoms): 389 to 808 s each on 16 vCPUs (AMD EPYC, Intel Xeon).", "r²SCAN response to a field in VASP, 4 runs (96 to 103 atoms): 1,351 to 2,582 s each on 16 vCPUs (AMD EPYC, Intel Xeon).", "r²SCAN+rVV10 force constants in VASP, 4 runs (96 to 103 atoms): 780 to 917 s each on 16 vCPUs (AMD EPYC).", "r²SCAN+rVV10 elastic constants in VASP, 6 runs (96 to 103 atoms): 851 to 1,833 s each on 16 vCPUs (AMD EPYC, Intel Xeon).", "HSE06 levels in VASP, 4 runs (96 to 103 atoms): 229 to 332 s each on 16 vCPUs (AMD EPYC, Intel Xeon).", "r²SCAN optical spectrum in VASP, 4 runs (96 to 103 atoms): 639 to 1,279 s each on 16 vCPUs (AMD EPYC, Intel Xeon)."]}